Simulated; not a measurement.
{"material": "amorphous Al₅₃La₂₄Zr₁₇Si₆ oxide", "family": "amorphous high-κ oxides", "design": {"base": "Al", "second": "La", "second_percent": 24, "third": "Si", "third_percent": 6, "fourth": "Zr", "fourth_percent": 17, "nitrogen": 0}, "nominal_atomic_percent": {"Al": 20.27, "La": 9.18, "O": 61.76, "Si": 2.29, "Zr": 6.5}, "method": "One cell of this glass, which learned potentials quenched from the melt and DFT then relaxed. One cell's values scatter about the glass's. Springs kept the hot anions from pairing. So fast a quench leaves more disorder than a real glass has, and the composition may really crystallise or unmix. VASP then calculated the cells in r²SCAN+rVV10 at one k-point, without spin. A cell counts as relaxed if no force is over 0.15 eV/Å. A learned potential proposes how the ions follow a strain or a field, and directions in which it slides are pinned. That can leave one cell's modulus a fifth too high. The moduli are Voigt's averages, an upper bound. Neighbours are counted within 1.32 times the cation's usual distance to its three nearest anions, and their means are over the cations. The mean bond length averages each kind of bond's median. The formation energy is from the elements' crystals and molecules, whose runs had their own cutoff and k-meshes, with no correction. The electrons' responses are plain r²SCAN's. The spectrum is of independent electrons on a finer mesh, with the empty bands raised by HSE06's shift. Tauc's line is fitted where α is 30,000 to 200,000 per cm, and no gap is given where it ends well below the cells' lowest transitions. The index is at 633 nm, from ε∞ in a finite field, with that spectrum's dispersion.", "check_against_measurements": {"summary": "Against measurements on dense films and bulk glasses of oxides and oxynitrides, this method's mean error, and its root-mean-square error in a change, were: density 1% low and 5% (45 cases); Young's modulus 18% low and 21% (29 cases); index 1% high and 3% (34 cases); dielectric constant κ 3% low and 37% (76 cases); Tauc gap 13% low and 23% (31 cases, and 1 with no value). Over amorphous materials of all sorts, they were 1% high and 2% for 50 bond lengths, and 1% high and 13% for 53 coordination numbers. No formation energy or thermal conductivity was compared.", "properties": {"density": {"bar": "met", "least_change_taken_as_resolved": "12%"}, "Young's modulus": {"bar": "missed, with an error in a change of 21% (23% among films), against a bar of 11% and 64% for predicting no change", "least_change_taken_as_resolved": "26%"}, "refractive index": {"bar": "missed, with an error in a change of 4.1% among films, against a bar of 3.5% and 19% for predicting no change", "least_change_taken_as_resolved": "7%"}, "dielectric constant κ": {"bar": "missed, with an error in a change of 37% (45% among films), against a bar of 15% and 90% for predicting no change", "least_change_taken_as_resolved": "57%"}, "Tauc gap": {"bar": "missed, with an error in a change of 23%, against a bar of 9% and 39% for predicting no change", "least_change_taken_as_resolved": "26%"}, "mean bond length": {"bar": "missed, with an error in a change of 2.7% among films, against a bar of 2% and 22% for predicting no change", "least_change_taken_as_resolved": "4%"}, "mean coordination number": {"bar": "missed, with an error in a change of 13% (15% among films), against a bar of 10% and 69% for predicting no change", "least_change_taken_as_resolved": "17%"}}}, "atoms_in_the_cell": {"Al": 21, "La": 9, "O": 63, "Si": 2, "Zr": 7}, "density_g_per_cm3": 4.382, "youngs_modulus_gpa": 88.809, "mean_coordination": 5.128, "mean_bond_length_angstrom": 2.074, "formation_energy_ev_per_atom": -3.422, "static_dielectric_constant": 15.487, "refractive_index": 1.857, "tauc_gap_ev": 5.62, "bulk_modulus_gpa": 84.869, "shear_modulus_gpa": 33.498, "electronic_dielectric_constant": 3.37, "hse06_gap_between_levels_at_gamma_ev": 5.513, "failures": [], "structure_from_the_learned_potential": {"cubic_cell_side_angstrom": 11.015, "positions_angstrom": {"Al": [[8.545, 8.049, 0.317], [9.441, 6.563, 2.922], [5.339, 5.516, 4.063], [6.983, 8.011, 8.33], [7.248, 9.062, 3.669], [8.071, 10.773, 5.595], [0.575, 1.841, 10.68], [5.333, 5.619, 7.089], [8.654, 2.412, 10.614], [8.147, 10.629, 10.757], [6.594, 0.226, 8.355], [1.58, 5.962, 3.217], [7.699, 4.095, 2.553], [6.227, 1.267, 3.377], [9.234, 5.165, 0.316], [3.734, 3.086, 4.331], [0.51, 8.089, 7.322], [6.805, 4.303, 9.597], [10.321, 9.116, 9.357], [8.845, 7.698, 5.68], [4.86, 8.928, 7.012]], "La": [[5.381, 9.322, 0.497], [9.439, 5.448, 7.996], [1.145, 8.704, 1.442], [4.036, 2.468, 9.606], [9.56, 1.097, 2.768], [3.387, 0.742, 6.278], [4.09, 5.182, 1.12], [6.741, 2.848, 6.458], [10.568, 1.444, 7.262]], "O": [[0.833, 4.971, 8.443], [10.177, 2.32, 9.74], [0.603, 9.694, 8.199], [6.562, 10.984, 10.099], [7.323, 10.953, 3.9], [7.408, 2.653, 9.432], [9.672, 0.297, 5.189], [5.367, 0.68, 2.005], [1.66, 3.149, 10.132], [1.281, 5.323, 4.844], [0.476, 3.473, 6.518], [7.452, 2.524, 3.287], [9.693, 6.065, 5.659], [8.52, 7.762, 3.77], [10.203, 8.558, 0.012], [1.175, 0.439, 5.808], [1.97, 8.926, 4.408], [8.212, 5.282, 9.948], [10.366, 7.529, 8.521], [2.553, 2.136, 3.306], [8.989, 3.293, 6.213], [0.7, 2.01, 1.431], [8.712, 1.008, 0.62], [1.911, 7.057, 7.234], [2.833, 7.027, 2.546], [5.274, 1.309, 7.809], [7.398, 8.007, 10.006], [3.687, 2.729, 0.87], [2.116, 8.477, 10.245], [10.917, 10.264, 2.849], [8.042, 7.221, 7.22], [7.754, 0.694, 7.026], [8.788, 6.573, 1.26], [2.347, 1.103, 8.307], [5.328, 4.302, 10.439], [0.901, 0.118, 10.665], [6.295, 9.577, 7.822], [5.756, 8.764, 2.835], [4.476, 9.678, 5.495], [9.078, 10.33, 9.295], [4.605, 7.29, 10.581], [9.099, 4.871, 3.319], [0.005, 2.841, 3.672], [10.857, 5.048, 10.833], [5.348, 7.306, 7.662], [5.814, 4.823, 5.58], [5.063, 1.89, 4.563], [0.126, 6.881, 2.786], [6.593, 4.731, 7.931], [10.455, 8.566, 5.941], [3.987, 4.55, 3.495], [3.18, 3.243, 5.977], [3.76, 5.241, 7.826], [2.429, 5.654, 10.384], [1.601, 4.467, 2.226], [3.258, 9.846, 2.074], [6.358, 5.205, 2.643], [3.719, 0.208, 10.685], [3.563, 9.235, 8.16], [8.533, 3.667, 0.968], [7.844, 9.466, 1.118], [4.712, 7.003, 4.705], [7.653, 9.103, 5.474]], "Si": [[1.256, 2.954, 2.631], [1.171, 4.703, 9.998]], "Zr": [[3.278, 7.175, 9.14], [2.259, 10.381, 9.371], [10.311, 4.269, 5.02], [0.368, 9.978, 4.772], [3.861, 8.536, 3.787], [2.022, 4.884, 6.713], [3.482, 0.899, 1.583]]}}, "structure_relaxed_by_dft": {"cubic_cell_side_angstrom": 11.008, "positions_angstrom": {"Al": [[8.537, 8.055, 0.32], [9.425, 6.561, 2.932], [5.339, 5.52, 4.067], [6.965, 7.993, 8.342], [7.215, 9.035, 3.718], [8.062, 10.755, 5.601], [0.57, 1.845, 10.664], [5.319, 5.609, 7.084], [8.658, 2.433, 10.588], [8.162, 10.641, 10.728], [6.582, 0.219, 8.341], [1.566, 5.958, 3.217], [7.699, 4.081, 2.55], [6.225, 1.254, 3.377], [9.225, 5.18, 0.322], [3.73, 3.086, 4.323], [0.525, 8.077, 7.302], [6.806, 4.32, 9.593], [10.324, 9.105, 9.336], [8.832, 7.678, 5.701], [4.858, 8.911, 6.989]], "La": [[5.398, 9.339, 0.493], [9.449, 5.421, 8.002], [1.15, 8.695, 1.429], [4.036, 2.485, 9.586], [9.544, 1.06, 2.751], [3.384, 0.735, 6.262], [4.094, 5.177, 1.125], [6.75, 2.848, 6.459], [10.582, 1.423, 7.267]], "O": [[0.845, 4.985, 8.445], [10.179, 2.343, 9.704], [0.604, 9.691, 8.168], [6.57, 11.0, 10.085], [7.299, 10.926, 3.918], [7.418, 2.678, 9.403], [9.659, 0.274, 5.175], [5.373, 0.673, 1.998], [1.665, 3.152, 10.134], [1.272, 5.314, 4.837], [0.473, 3.481, 6.531], [7.458, 2.508, 3.287], [9.666, 6.046, 5.66], [8.497, 7.748, 3.792], [10.199, 8.548, 11.006], [1.176, 0.436, 5.798], [1.983, 8.933, 4.436], [8.203, 5.311, 9.945], [10.382, 7.514, 8.509], [2.549, 2.135, 3.291], [8.991, 3.279, 6.23], [0.679, 2.01, 1.42], [8.739, 1.025, 0.59], [1.932, 7.052, 7.218], [2.829, 7.024, 2.561], [5.269, 1.312, 7.797], [7.372, 8.011, 10.02], [3.683, 2.73, 0.868], [2.102, 8.476, 10.222], [10.933, 10.254, 2.84], [8.03, 7.203, 7.237], [7.751, 0.683, 7.031], [8.78, 6.585, 1.27], [2.328, 1.111, 8.295], [5.33, 4.298, 10.434], [0.885, 0.119, 10.633], [6.279, 9.559, 7.832], [5.758, 8.743, 2.823], [4.498, 9.687, 5.476], [9.088, 10.328, 9.266], [4.594, 7.307, 10.577], [9.101, 4.861, 3.31], [10.996, 2.81, 3.675], [10.847, 5.047, 10.836], [5.33, 7.293, 7.666], [5.802, 4.812, 5.578], [5.059, 1.89, 4.555], [0.118, 6.889, 2.793], [6.578, 4.728, 7.926], [10.444, 8.541, 5.936], [3.978, 4.561, 3.502], [3.172, 3.234, 5.968], [3.756, 5.216, 7.84], [2.434, 5.658, 10.393], [1.585, 4.462, 2.231], [3.257, 9.847, 2.073], [6.357, 5.196, 2.648], [3.718, 0.214, 10.67], [3.561, 9.242, 8.134], [8.514, 3.675, 0.956], [7.862, 9.496, 1.099], [4.727, 7.01, 4.724], [7.635, 9.083, 5.506]], "Si": [[1.235, 2.943, 2.628], [1.174, 4.708, 10.001]], "Zr": [[3.284, 7.17, 9.131], [2.265, 10.38, 9.357], [10.3, 4.251, 5.021], [0.358, 9.963, 4.771], [3.858, 8.535, 3.778], [2.023, 4.876, 6.707], [3.483, 0.904, 1.585]]}}, "run_times": ["melt and quench on the learned potential PET-MAD-S 1.6 (with VASP's single points, to correct its pressure), 6 runs (97 to 102 atoms): 4,045 to 5,597 s each on 4 vCPUs (AMD EPYC).", "r²SCAN+rVV10 relaxation in VASP, 6 runs (97 to 102 atoms): 244 to 620 s each on 16 vCPUs (AMD EPYC, Intel Xeon).", "r²SCAN response to a field in VASP, 4 runs (97 to 102 atoms): 1,437 to 2,165 s each on 16 vCPUs (AMD EPYC, Intel Xeon).", "r²SCAN+rVV10 force constants in VASP, 4 runs (97 to 102 atoms): 767 to 1,115 s each on 16 vCPUs (AMD EPYC).", "r²SCAN+rVV10 elastic constants in VASP, 6 runs (97 to 102 atoms): 707 to 2,250 s each on 16 vCPUs (AMD EPYC, Intel Xeon).", "HSE06 levels in VASP, 4 runs (97 to 102 atoms): 121 to 238 s each on 16 vCPUs (AMD EPYC).", "r²SCAN optical spectrum in VASP, 4 runs (97 to 102 atoms): 516 to 1,656 s each on 16 vCPUs (AMD EPYC, Intel Xeon)."]}